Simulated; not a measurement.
{"formula": "VSbSe4", "space_group": "C2/m", "property": "Bader charges", "method": {"name": "r²SCAN+rVV10, with Bader's analysis of the density", "program": "our DFT code", "known_error": "In our tests on over 100 crystals, our DFT code's and VASP's mean charges of an element differed by 0.01 e in the median, and by about 0.3 e at most, in perchlorates, where our DFT code's match a calculation with all the electrons."}, "notes": ["Sites are numbered by element in the order of the structure's list, and are given only where an element's atoms differ by 0.05 e or more.", "A Bader charge is not an oxidation state: in a salt it's usually smaller, and in an alloy it also counts how the atoms share the space.", "Our own script averages the atoms' charges, and gives any maximum of the density on a bond between two like atoms of a non-metal or metalloid to those atoms.", "The values leave out spin–orbit coupling.", "The remaining notes are on the crystal's structure and ground state.", "The ground state's two gaps alone don't show whether spin–orbit coupling has inverted the bands.", "r²SCAN+rVV10 can choose the wrong magnetic order, or give one to a crystal that really has none."], "caution": "The crystal's structure or ground state is in some doubt; see the notes after the results.", "values": {"mean_charges_e": {"V": 1.45, "Sb": 1.21, "Se": -0.66}, "charges_of_unlike_sites_e": {"Se1": -0.62, "Se2": -0.7}, "mean_basin_volumes_Å3": {"V": 10.3, "Sb": 18.1, "Se": 29.4}}, "structure": {"cell": {"a": 12.345, "b": 3.654, "c": 6.561, "beta": 98.95}, "sites": [["V", "2a", 0, 0, 0], ["Sb", "2d", 0, 0.5, 0.5], ["Se", "4i", 0.1262, 0, 0.3465], ["Se", "4i", 0.3808, 0, 0.1223]], "relaxed_in": "r²SCAN+rVV10", "starting_structure": "a calculated one from the Alexandria database"}, "ground_state": {"method": "r²SCAN+rVV10", "program": "our DFT code", "energy_above_hull_meV_per_atom": 14, "magnetic_order": "antiferromagnetic"}, "notes_on_the_results": {"notes": ["The remaining notes are on the crystal's structure and ground state.", "Calculated moments can open a gap as narrow as this crystal's in one that is really a metal, as r²SCAN's do in TaSe₂, though a real gap may also be wider."]}, "run_times": {"this_property": ["Our DFT code, r²SCAN+rVV10 single point with Bader charges (12 atoms, 150 k-points, spin-polarised): 45 s on 16 vCPUs (AMD EPYC)."]}}